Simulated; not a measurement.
{"title": "C₂H₄(g) → C₂H₄*, at two neighbouring top atoms (bare C and bare C) on otherwise H-covered diamond(111)", "sort": "addition to dangling bonds", "process": "epitaxy on diamond from the vapour, or its doping, pretreatment or contamination", "equation": "C₂H₄(g) → C₂H₄*", "surface": "H-covered diamond(111): unreconstructed. Each dangling bond bears H, except at the reacting site. The site is two neighbouring top atoms (C and C), which are bare. What it costs to uncover a site isn't counted. In the equation, * marks a group on the surface.", "molecules": ["ethylene"], "series": [{"series": "addition to dangling bonds, as the reaction changes (crystal: diamond; face: (111); cover of the other sites: H; at two neighbouring top atoms (bare C and bare C))", "what_changes": "the reaction", "here": "C₂H₄(g) → C₂H₄*"}, {"series": "addition to dangling bonds, as the face changes (reaction: C₂H₄(g) → C₂H₄*; crystal: diamond; cover of the other sites: H)", "what_changes": "the face", "here": "(111), at two neighbouring top atoms (bare C and bare C)"}], "method": {"slab": "The slab has 6 atomic layers, and was built at the bulk's r²SCAN+rVV10 lattice constants. Its lowest two layers are held, as is the underside's ending of H. The top's reconstruction and cover were chosen, and weren't tested against others. For this record DFT relaxed all but the 48 held atoms of the slab's 126 (C₉₆H₃₀), in a periodic cell of 10.06 by 10.06 Å at 120° (0.88 nm²) that is 22.5 Å high.", "dft": "Plane-wave PAW DFT in our DFT code, with a cutoff of 510 eV (around which the plane waves fade out), a 2×2 mesh of k-points shifted from Γ by 0.5 and 0.5 of a step, Gaussian smearing of 0.02 eV and a dipole correction. Each gas is one molecule in a box, at the same cutoff. Structures were converged on r²SCAN+rVV10's own forces, to 0.03 eV/Å unless a doubt says otherwise, by our optimiser, in which a learned potential only chooses the next point. Each energy is then a single point with a search for lower electronic states, magnetic ones included. The values in HSE06-D3(BJ), rev-vdW-DF2, RPBE and ωB97M-V are such single points on r²SCAN+rVV10's structures, and not those methods' own minima or saddles. RPBE has no dispersion term, so can put a state that dispersion binds, as it does a large adsorbed molecule, far too high.", "search": "Paths were searched with the potential PET-MAD (PET-MAD-S 1.6, learned from r²SCAN without spin), with D3(BJ) added. From 1 choice of reacting atoms it relaxed 80 poses with the bonds half made, tried to climb from 1 of them to saddles, and drove the bonds from 10 other starts, and found 10 paths, repeats included. One of the lowest paths was then tried in DFT. A lower path, or another reaction altogether, may exist. Any barrier between the gas and the path's start wasn't searched for in DFT.", "zero_point_terms": "They are harmonic, from the vibrations of 13 atoms at and around the reacting bonds, with all the others held. Each is for r²SCAN+rVV10's own states, and needn't suit a method whose value is between others."}, "known_errors": ["This sort of step missed our check against measurements. Against the measured activation energy of acetylene's sticking on Si(001), with zero-point terms added and the lowest of our mechanisms, r²SCAN+rVV10 was 0.50 eV too low (311% of its size). On the same structures the error was 0.48 eV (302%) in HSE06-D3(BJ), 0.41 eV (255%) in rev-vdW-DF2, 0.01 eV (6%) in RPBE. An apparent activation energy of sticking is only a rough measure of the saddle's energy from the gas.", "In 94 random steps of this kind, a second search with two to four times the tries found a path more than 0.1 eV lower, or one with no barrier, in 6, where barriers averaged 1.0 eV. Six slower ones hadn't ended, and neither search can find a mechanism that wasn't among its routes.", "On our structures, mostly of non-metals, VASP's single points repeated 133 of r²SCAN+rVV10's barriers to 0.008 eV on average (1% of their mean size), and 159 reaction energies to 0.012 eV (1%). A finer k-mesh moved such values by under 0.01 eV on average (under 1%), and by 0.17 eV at most.", "Energies are electronic ones, extrapolated to no smearing, with no zero-point, thermal or entropy terms and no spin–orbit coupling. They hold for this slab and coverage, and the slab's size wasn't varied for this case."], "doubts": ["Some of these results are doubtful; see the notes after them."], "reacting_bonds": {"site_and_mechanism": "one C atom bonds to each site", "bonds_to_form": ["C127–C6", "C128–C1"]}, "outcome": "No barrier was found along this path. DFT followed it downhill to the reacted state. It starts 0.22 eV below the reactants apart, with the gas's nearest atom 2.6 Å from one of the surface's.", "values": [{"quantity": "barrier from the path's start to its end", "definition": "No saddle was found, in r²SCAN+rVV10. The other methods didn't test that.", "eV": {"r²SCAN+rVV10": 0.0}}, {"quantity": "reaction energy", "definition": "The energy of the path's end less that of the reactants apart. It's negative where the step releases energy. The product is the minimum in which this path ends, and may not be the lowest.", "eV": {"r²SCAN+rVV10": -3.96, "HSE06-D3(BJ)": -4.27, "rev-vdW-DF2": -4.13, "RPBE": -2.98, "ωB97M-V": -4.55}, "agreement": "The slab's 4 methods with dispersion agree on the sign, and span 0.59 eV, or 15% of r²SCAN+rVV10's value. RPBE, without dispersion, has the same sign as r²SCAN+rVV10.", "zero_point_term_to_add_eV": {"r²SCAN+rVV10": 0.24}}], "states": {"about": "All of these are r²SCAN+rVV10's, unless a key names another method. An atom's number is its place in the cell, and a bonded neighbour is any atom within about 1.3 times the sum of the covalent radii, which at a saddle can be a mere contact. Energies count from the surface before the step, with any arriving gas far away. Stiff vibrations are the harmonic ones above 1300 cm⁻¹, of the atoms around the reacting bonds alone. Atoms' moments are Hirshfeld's. A slab's gap and edges are those of the whole thin slab at its k-points, surface states and underside included, so they aren't the material's own. Those points omit Γ, so they can overstate even the slab's gap, and serve only to compare states. Where a molecule has no bound empty level, its LUMO is a state of its box. The dipole is the whole cell's, and is positive where its positive end is on top.", "in_order": [{"state": "the surface before the step", "is": "a minimum", "bonded_neighbours_Å": {"C1": "C17 1.50, C29 1.50, C18 1.50", "C6": "C22 1.50, C23 1.50, C18 1.50"}, "bader_charges_e": {"C1": -0.09, "C6": -0.09}, "moments_muB": {"cell": 2.0, "C1": 0.6, "C6": 0.6}, "gap_eV": {"r²SCAN+rVV10": 2.11, "HSE06-D3(BJ)": 2.77}, "band_edges_from_the_vacuum_eV": {"r²SCAN+rVV10": {"highest_filled": -3.97, "lowest_empty": -1.86}, "HSE06-D3(BJ)": {"highest_filled": -4.32, "lowest_empty": -1.55}}, "dipole_e_Å": -0.19}, {"state": "the arriving gas", "is": "a molecule of C₂H₄", "stiff_vibrations_per_cm": [1384, 1472, 1683, 3119, 3139, 3196, 3226], "bonded_neighbours_Å": {"C127": "H129 1.08, H130 1.08, C128 1.32", "C128": "H132 1.08, H131 1.08, C127 1.32"}, "bader_charges_e": {"C127": -0.03, "C128": -0.03}, "homo_lumo_gap_eV": {"r²SCAN+rVV10": 6.24, "HSE06-D3(BJ)": 7.1}}, {"state": "the path's start", "is": "no minimum, but the point from which DFT's free relaxation began, as the potential's search placed it", "energy_eV": -0.22, "lengths_Å": {"C127–C6": 3.29, "C128–C1": 3.4}}, {"state": "the path's end", "is": "a minimum", "energy_eV": -3.96, "lengths_Å": {"C127–C6": 1.56, "C128–C1": 1.56}, "stiff_vibrations_per_cm": [1305, 1493, 1507, 3050, 3058, 3078, 3094], "bonded_neighbours_Å": {"C1": "C18 1.53, C17 1.55, C29 1.56, C128 1.56", "C6": "C18 1.53, C22 1.55, C23 1.56, C127 1.56", "C127": "H130 1.09, H129 1.09, C6 1.56, C128 1.58", "C128": "H132 1.09, H131 1.09, C1 1.56, C127 1.58"}, "bader_charges_e": {"C1": 0.01, "C6": 0.01, "C127": 0.03, "C128": 0.03, "sum over the atoms from the gas": -0.04}, "gap_eV": {"r²SCAN+rVV10": 3.36, "HSE06-D3(BJ)": 3.78}, "dipole_e_Å": -0.03}]}, "structures": {"about": "Positions in Å of the reacting groups and the atoms that hold them, with the vacuum along +z. The slab is periodic in its plane, so two bonded atoms may be printed a cell apart. The minima and saddles are r²SCAN+rVV10's.", "the path's start": "C1 1.25 0.72 11.59; C6 2.52 2.91 11.59; C17 0.00 1.45 11.21; C18 2.51 1.46 11.24; C22 1.26 3.63 11.21; C23 3.77 3.63 11.21; C29 1.26 -0.72 11.21; C127 2.11 2.57 14.84; C128 1.38 1.46 14.91; H129 1.65 3.55 14.85; H130 3.19 2.54 14.78; H131 0.30 1.50 14.98; H132 1.83 0.48 14.90", "the path's end": "C1 1.28 0.77 11.72; C6 2.49 2.86 11.72; C17 0.00 1.46 11.20; C18 2.53 1.45 11.14; C22 1.25 3.62 11.20; C23 3.76 3.62 11.24; C29 1.26 -0.71 11.24; C127 2.27 2.50 13.23; C128 1.48 1.14 13.23; H129 1.71 3.28 13.76; H130 3.22 2.40 13.76; H131 0.53 1.23 13.76; H132 2.05 0.37 13.76"}, "notes_on_the_results": {"doubts": ["The total spin changes between the reactants apart and the path's start. The crossing between the spin states wasn't calculated, and may lie higher or slow the step.", "The single point of the surface before the step has a force of 0.12 eV/Å, where the run that made its structure had 0.01.", "The program warned of the electronic state or energy of the surface before the step (changed order).", "The program warned of the electronic state or energy of the path's start (changed order)."]}, "run_times": ["relaxations with the learned potential PET-MAD and D3(BJ) (126 atoms): 56 s on 8 vCPUs (AMD EPYC).", "r²SCAN+rVV10 relaxation in our DFT code, with the learned potential PET-MAD choosing the steps, 5 runs (126 atoms): 59 to 161 s each on 16 vCPUs (AMD EPYC, Intel Xeon 6975P-C, Intel Xeon Platinum 8259CL).", "r²SCAN+rVV10 single point in our DFT code, with a search for lower electronic states, 7 runs (126 to 132 atoms): 134 to 321 s each on 16 vCPUs (AMD EPYC, Intel Xeon).", "search for the step's paths with the learned potential PET-MAD and D3(BJ) (132 atoms): 264 s on 16 vCPUs (AMD EPYC).", "r²SCAN+rVV10 relaxation of a molecule in our DFT code, with the learned potential PET-MAD choosing the steps (6 atoms): 15 s on 8 vCPUs (AMD EPYC).", "r²SCAN+rVV10 single point of a molecule in our DFT code, with a search for lower electronic states (6 atoms): 28 s on 8 vCPUs (AMD EPYC).", "r²SCAN+rVV10 search for saddles and their ends in our DFT code, with the learned potential PET-MAD choosing the steps (132 atoms): 245 s on 16 vCPUs (AMD EPYC).", "rev-vdW-DF2 single point of a molecule in our DFT code, with a search for lower electronic states (6 atoms): 9 s on 8 vCPUs (AMD EPYC).", "RPBE single point of a molecule in our DFT code, with a search for lower electronic states (6 atoms): 5 s on 8 vCPUs (AMD EPYC).", "HSE06-D3(BJ) single point of a molecule in our DFT code, with a search for lower electronic states (6 atoms): 13 s on 8 vCPUs (AMD EPYC).", "ωB97M-V single point of a molecule in our DFT code, with a search for lower electronic states (6 atoms): 30 s on 8 vCPUs (AMD EPYC).", "rev-vdW-DF2 single point in our DFT code, with a search for lower electronic states, 2 runs (126 to 132 atoms): 39 to 77 s each on 16 vCPUs (AMD EPYC).", "RPBE single point in our DFT code, with a search for lower electronic states, 2 runs (126 to 132 atoms): 35 to 71 s each on 16 vCPUs (AMD EPYC).", "HSE06-D3(BJ) single point in our DFT code, with a search for lower electronic states, 2 runs (126 to 132 atoms): 399 to 926 s each on 16 vCPUs (Intel Xeon).", "ωB97M-V single point in our DFT code, with a search for lower electronic states, 2 runs (126 to 132 atoms): 1,178 to 2,846 s each on 16 vCPUs (Intel Xeon).", "r²SCAN+rVV10 force constants by finite differences in our DFT code, 2 runs (126 to 132 atoms): 516 to 1,246 s each on 16 vCPUs (Intel Xeon).", "r²SCAN+rVV10 force constants by finite differences in our DFT code (6 atoms): 66 s on 8 vCPUs (AMD EPYC)."]}